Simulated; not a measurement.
{"material": "amorphous Ge₀.₇Si₀.₃O₂ on monolayer WS₂", "family": "amorphous insulators on monolayer channels", "design": {"channel": "WS2", "host": "Ge", "guest": "Si", "share": 0.3, "nitrogen": 0}, "what": "one periodic stack of amorphous Ge₀.₇Si₀.₃O₂ and monolayer WS₂, with two interfaces", "formula": "W12Ge30H8O90S24Si13", "method": "A stack is periodic, with one perfect trigonal prismatic sheet of 12 formula units between the two faces of a film of the insulator. The film was melted and quenched alone by the learned potential PET-MAD, with every mass set to 25 u, and four hydrogens on each face, which extra anions balance (two H₂O in an oxide). Restraints kept it within 21 Å, the anions apart, and each hydrogen on an anion near its face. That potential, with D3's dispersion, laid the sheet on the film and set the stack's height. Then r²SCAN+rVV10 relaxed its atoms for up to about eight steps at Γ, and r²SCAN at one other k-point lined up the sheet and the film's middle by the potentials at their atoms. The insulator's edges are medians over 6 cells of the glass alone, which PET-MAD quenched and r²SCAN relaxed. They are from PBE0 with 1/ε∞ of exact exchange, in one snapshot of PET-MAD's zero-point and 300 K vibrations. The sheet is cut from the 2H crystal, as r²SCAN+rVV10 relaxes that. Its edges are the free sheet's in HSE06, each moved as spin–orbit coupling moves r²SCAN's. The code is our DFT code, but for the crystal, the spin–orbit shifts and the glass's ε∞, which are VASP's.", "check_against_measurements": {"summary": "This method failed its check, against 20 barriers for holes by photoemission on MoS₂ and WS₂ of one or more layers. A change of insulator was 1.31 eV off (root mean square), where 0.5 was allowed and predicting no change gives 1.28. The values were 1.0 eV off, and the worst, one each of TiO₂ and ZnO, 2.5 eV. Three changes of channel on silica were 0.95 eV off, against 0.57. Six conduction edges by internal photoemission were from 0.4 eV too low to 1.4 eV too high. These figures are from before hydrogen was tethered to the anions in the melt. The channel's gap, which the barrier for electrons subtracts, is unchecked, as are the density, the permittivity and the bonds.", "properties": {}}, "caveats": ["The barriers rest on the dipoles of the film's faces, which the potential and the assumed amount of hydrogen set, and the standard errors leave that out. The potential feels no long-range field, and nothing keeps a film unpolarised. So a stack's barriers are for the film's middle, between faces whose own can differ by 2 eV. An insulator that is grown on a sheet may meet it quite differently, and its screening of the sheet's gap isn't included.", "A stack has a gap if r²SCAN gives it over 0.3 eV at its one k-point. The others are averaged in, and the mean is unsound if they are the majority.", "By our own rule, a cell is partly crystallised if its cations' strongest Bragg peak is over half a perfect crystal's. Glassy ones have 0.15 to 0.4 of it, and some lie between.", "The hybrid's gaps of these glasses can miss those of real films by about 2 eV either way. Silica's is 9.9 eV against a measured 8.9 (Afanas'ev and Stesmans, 2000).", "The quick quench leaves defects in some films, such as molecules of water, or silicon with under four anions."], "this_stack": {"electron_barrier_ev": 1.579, "hole_barrier_ev": 3.777, "r2scan_gap_at_one_k_point_ev": 2.481}, "mean_of_all_stacks": {"electron_barrier_ev": 1.052, "hole_barrier_ev": 4.305, "percent_with_a_gap": 81.25}, "partly_crystallised": false, "strongest_bragg_peak_of_the_cations": 0.261, "closest_pair_across_without_hydrogen": {"atoms": "S–O", "angstrom": 3.09}, "hydrogens_on_no_anion": 0, "oxygens_with_two_or_more_hydrogens": 1, "silicons_with_under_four_anions": 0, "quench_ps": 14.4, "structure_from_learned_potential": {"lattice_angstrom": [[10.97, 0.0, 0.0], [-5.485, 9.5, 0.0], [0.0, 0.0, 27.143]], "sites_fractional": [["W", 0.1758, 0.6701, 0.0545], ["S", 0.8425, 0.3367, 0.9962], ["S", 0.8431, 0.3374, 0.1112], ["W", 0.343, 0.0034, 0.0546], ["S", 0.0096, 0.67, 0.9969], ["S", 0.0081, 0.6697, 0.1117], ["W", 0.176, 0.1706, 0.0538], ["S", 0.8425, 0.8372, 0.9966], ["S", 0.8422, 0.8367, 0.1117], ["W", 0.3422, 0.5033, 0.0538], ["S", 0.0095, 0.1695, 0.9963], ["S", 0.0094, 0.1707, 0.1111], ["W", 0.5092, 0.8371, 0.0545], ["S", 0.1758, 0.5041, 0.9965], ["S", 0.1752, 0.5026, 0.1115], ["W", 0.5092, 0.3369, 0.0537], ["S", 0.1765, 0.0037, 0.997], ["S", 0.1756, 0.0038, 0.1113], ["W", 0.6759, 0.6704, 0.054], ["S", 0.3425, 0.3366, 0.996], ["S", 0.3429, 0.3374, 0.1108], ["W", 0.8422, 0.0032, 0.0541], ["S", 0.5096, 0.6706, 0.9969], ["S", 0.5089, 0.67, 0.1117], ["W", 0.6762, 0.1698, 0.0541], ["S", 0.342, 0.8369, 0.9973], ["S", 0.3424, 0.8364, 0.1123], ["W", 0.8421, 0.5031, 0.054], ["S", 0.5088, 0.1693, 0.9966], ["S", 0.5104, 0.1717, 0.1116], ["W", 0.0085, 0.8365, 0.054], ["S", 0.6762, 0.5038, 0.9962], ["S", 0.6754, 0.5035, 0.1111], ["W", 0.009, 0.3364, 0.0537], ["S", 0.6754, 0.0028, 0.9966], ["S", 0.6763, 0.0039, 0.112], ["O", 0.3516, 0.8664, 0.5785], ["Ge", 0.4663, 0.8159, 0.5556], ["O", 0.9017, 0.4922, 0.7591], ["O", 0.0664, 0.9653, 0.8057], ["O", 0.4014, 0.4741, 0.8295], ["O", 0.9029, 0.2154, 0.2187], ["Ge", 0.3612, 0.372, 0.2429], ["O", 0.3988, 0.6382, 0.5655], ["Ge", 0.506, 0.5684, 0.5481], ["O", 0.4711, 0.5715, 0.7268], ["Ge", 0.0919, 0.995, 0.3576], ["Ge", 0.7233, 0.9536, 0.6396], ["O", 0.8943, 0.1132, 0.7868], ["O", 0.5171, 0.8712, 0.4959], ["Si", 0.5437, 0.6989, 0.3685], ["O", 0.4708, 0.3259, 0.2118], ["O", 0.6014, 0.1422, 0.5708], ["O", 0.1535, 0.7739, 0.7767], ["O", 0.2002, 0.2281, 0.8819], ["O", 0.7736, 0.8603, 0.4735], ["Ge", 0.0406, 0.127, 0.6432], ["O", 0.7188, 0.0623, 0.3001], ["O", 0.9943, 0.9319, 0.3042], ["O", 0.0844, 0.5959, 0.6818], ["Ge", 0.4988, 0.0095, 0.6977], ["Ge", 0.8091, 0.0339, 0.4648], ["Ge", 0.2463, 0.3647, 0.3426], ["O", 0.6395, 0.2045, 0.4788], ["O", 0.4649, 0.7641, 0.4], ["O", 0.3642, 0.2029, 0.8083], ["O", 0.309, 0.0854, 0.5576], ["O", 0.4333, 0.0718, 0.6513], ["O", 0.9339, 0.7652, 0.7301], ["Si", 0.6619, 0.3075, 0.4325], ["O", 0.6774, 0.6474, 0.5707], ["Si", 0.8414, 0.0691, 0.8427], ["O", 0.3756, 0.8403, 0.7175], ["O", 0.8881, 0.3707, 0.2974], ["O", 0.5123, 0.8177, 0.2605], ["O", 0.0069, 0.8752, 0.4043], ["O", 0.4009, 0.8873, 0.8149], ["O", 0.1241, 0.4112, 0.5369], ["O", 0.6182, 0.6222, 0.3935], ["Si", 0.5498, 0.4829, 0.7142], ["Ge", 0.3743, 0.6483, 0.2745], ["O", 0.9899, 0.3291, 0.7239], ["Ge", 0.2774, 0.2938, 0.8251], ["O", 0.6307, 0.2025, 0.2446], ["Ge", 0.8438, 0.613, 0.768], ["Ge", 0.0995, 0.8894, 0.7543], ["O", 0.2649, 0.031, 0.3507], ["O", 0.4311, 0.318, 0.712], ["Ge", 0.9728, 0.573, 0.6297], ["Ge", 0.9458, 0.8519, 0.8494], ["O", 0.666, 0.8176, 0.3336], ["Ge", 0.4287, 0.601, 0.7854], ["O", 0.466, 0.7971, 0.9017], ["Ge", 0.3616, 0.0984, 0.4062], ["O", 0.8498, 0.4117, 0.6608], ["O", 0.8486, 0.3575, 0.5436], ["O", 0.0516, 0.9092, 0.5173], ["O", 0.3453, 0.3172, 0.3036], ["O", 0.6791, 0.4864, 0.2856], ["Ge", 0.5317, 0.8695, 0.8438], ["O", 0.184, 0.2642, 0.215], ["O", 0.0811, 0.012, 0.6114], ["O", 0.8792, 0.1022, 0.6226], ["Ge", 0.424, 0.0477, 0.5879], ["O", 0.8876, 0.7417, 0.2319], ["Ge", 0.1353, 0.2244, 0.4283], ["O", 0.5701, 0.7593, 0.808], ["O", 0.283, 0.6257, 0.7801], ["Si", 0.9255, 0.8941, 0.251], ["O", 0.1667, 0.2923, 0.7784], ["O", 0.2337, 0.0272, 0.722], ["O", 0.3887, 0.3952, 0.5641], ["Ge", 0.5094, 0.9143, 0.4352], ["O", 0.0276, 0.1096, 0.7073], ["O", 0.0542, 0.5885, 0.5734], ["Si", 0.9865, 0.4275, 0.4233], ["O", 0.664, 0.5165, 0.7577], ["O", 0.9868, 0.0694, 0.4539], ["O", 0.7991, 0.1139, 0.5182], ["O", 0.6898, 0.0294, 0.42], ["O", 0.0801, 0.5253, 0.3777], ["O", 0.0103, 0.2933, 0.432], ["O", 0.6807, 0.0352, 0.8481], ["O", 0.4154, 0.5867, 0.3304], ["O", 0.2574, 0.1502, 0.4405], ["Si", 0.9573, 0.4522, 0.7091], ["O", 0.6261, 0.4209, 0.4543], ["Ge", 0.6341, 0.3615, 0.2372], ["O", 0.2183, 0.6479, 0.2789], ["O", 0.9114, 0.6915, 0.6258], ["Ge", 0.9393, 0.8639, 0.4653], ["Si", 0.3032, 0.7813, 0.7709], ["O", 0.2785, 0.3932, 0.4054], ["Ge", 0.389, 0.1707, 0.7472], ["O", 0.9938, 0.6339, 0.3017], ["Ge", 0.7908, 0.2165, 0.2656], ["O", 0.9375, 0.2011, 0.8801], ["O", 0.5295, 0.5917, 0.4854], ["O", 0.1629, 0.3024, 0.6294], ["Ge", 0.208, 0.3353, 0.5669], ["O", 0.6239, 0.8939, 0.5874], ["O", 0.0452, 0.0078, 0.2118], ["O", 0.8027, 0.4707, 0.2093], ["O", 0.3891, 0.5384, 0.2295], ["O", 0.5387, 0.2177, 0.3918], ["Ge", 0.7466, 0.6763, 0.6301], ["O", 0.8473, 0.9324, 0.8629], ["Si", 0.014, 0.4678, 0.5316], ["Ge", 0.0632, 0.5145, 0.3131], ["O", 0.377, 0.9577, 0.4317], ["Si", 0.0193, 0.2123, 0.749], ["O", 0.0218, 0.847, 0.9052], ["O", 0.7606, 0.824, 0.6599], ["O", 0.1403, 0.394, 0.3029], ["O", 0.1036, 0.1658, 0.3628], ["O", 0.6254, 0.5257, 0.6614], ["O", 0.8198, 0.3687, 0.4113], ["O", 0.1369, 0.1763, 0.5345], ["O", 0.0273, 0.518, 0.4746], ["Ge", 0.6669, 0.5945, 0.4521], ["O", 0.7869, 0.9097, 0.2464], ["Ge", 0.8565, 0.5872, 0.262], ["O", 0.8601, 0.6763, 0.8286], ["Si", 0.6693, 0.9024, 0.285], ["O", 0.6533, 0.0072, 0.6871], ["O", 0.8452, 0.6761, 0.4667], ["Si", 0.143, 0.0392, 0.5543], ["Si", 0.7206, 0.2041, 0.5284], ["O", 0.5232, 0.1289, 0.745], ["H", 0.8564, 0.1336, 0.1976], ["H", 0.1298, 0.1523, 0.2146], ["H", 0.0709, 0.9704, 0.1836], ["H", 0.1144, 0.2891, 0.2268], ["H", 0.0605, 0.7854, 0.9028], ["H", 0.1162, 0.2362, 0.8863], ["H", 0.5134, 0.7515, 0.916], ["H", 0.9118, 0.2728, 0.8822]]}, "structure_after_r2scan": {"lattice_angstrom": [[10.97, 0.0, 0.0], [-5.485, 9.5, 0.0], [0.0, 0.0, 27.143]], "sites_fractional": [["W", 0.1846, 0.675, 0.0542], ["S", 0.8512, 0.3416, 0.9955], ["S", 0.8514, 0.3414, 0.1112], ["W", 0.3521, 0.0082, 0.0542], ["S", 0.0183, 0.6748, 0.9962], ["S", 0.017, 0.6743, 0.1118], ["W", 0.1848, 0.1753, 0.0535], ["S", 0.851, 0.8412, 0.9959], ["S", 0.8506, 0.8415, 0.1114], ["W", 0.3508, 0.508, 0.0537], ["S", 0.0182, 0.1745, 0.9957], ["S", 0.0173, 0.1749, 0.1109], ["W", 0.5177, 0.8417, 0.0539], ["S", 0.1848, 0.509, 0.9958], ["S", 0.1841, 0.5074, 0.1117], ["W", 0.518, 0.3417, 0.0534], ["S", 0.1856, 0.0084, 0.9963], ["S", 0.1849, 0.0083, 0.1112], ["W", 0.6847, 0.6747, 0.0538], ["S", 0.3512, 0.3417, 0.9956], ["S", 0.3517, 0.3421, 0.1109], ["W", 0.8508, 0.0079, 0.0534], ["S", 0.5183, 0.6747, 0.9965], ["S", 0.5178, 0.6747, 0.1116], ["W", 0.6849, 0.1749, 0.0534], ["S", 0.3507, 0.8419, 0.9964], ["S", 0.3515, 0.8413, 0.1121], ["W", 0.851, 0.5079, 0.0537], ["S", 0.5175, 0.1743, 0.9958], ["S", 0.5195, 0.1761, 0.1115], ["W", 0.0175, 0.8412, 0.0537], ["S", 0.6847, 0.5084, 0.9957], ["S", 0.6841, 0.508, 0.1113], ["W", 0.0179, 0.3416, 0.0534], ["S", 0.684, 0.0075, 0.9956], ["S", 0.6849, 0.0087, 0.1116], ["O", 0.3441, 0.8705, 0.5715], ["Ge", 0.4621, 0.8185, 0.5538], ["O", 0.8891, 0.4881, 0.7583], ["O", 0.0556, 0.9639, 0.8025], ["O", 0.3907, 0.4705, 0.8276], ["O", 0.9093, 0.215, 0.2214], ["Ge", 0.3659, 0.3725, 0.2437], ["O", 0.3927, 0.6403, 0.5616], ["Ge", 0.5033, 0.5712, 0.5482], ["O", 0.4556, 0.5626, 0.7243], ["Ge", 0.0929, 0.9927, 0.3584], ["Ge", 0.7166, 0.9539, 0.6418], ["O", 0.8854, 0.1102, 0.7867], ["O", 0.5303, 0.8793, 0.496], ["Si", 0.5492, 0.6975, 0.3695], ["O", 0.4753, 0.3254, 0.2129], ["O", 0.6003, 0.1451, 0.5708], ["O", 0.1437, 0.7725, 0.7755], ["O", 0.1878, 0.2215, 0.8797], ["O", 0.7756, 0.8589, 0.4757], ["Ge", 0.032, 0.1255, 0.6428], ["O", 0.7235, 0.0625, 0.3028], ["O", 0.9956, 0.9301, 0.3051], ["O", 0.0759, 0.5937, 0.6824], ["Ge", 0.4927, 0.0048, 0.6988], ["Ge", 0.8095, 0.0314, 0.4662], ["Ge", 0.2455, 0.3577, 0.3432], ["O", 0.6389, 0.1983, 0.4783], ["O", 0.4705, 0.7635, 0.4009], ["O", 0.3532, 0.2001, 0.806], ["O", 0.3101, 0.0958, 0.5598], ["O", 0.4287, 0.0623, 0.6506], ["O", 0.9235, 0.7594, 0.7277], ["Si", 0.6648, 0.3061, 0.433], ["O", 0.6737, 0.6577, 0.5715], ["Si", 0.8309, 0.0646, 0.8425], ["O", 0.3679, 0.8357, 0.7176], ["O", 0.8921, 0.3705, 0.2994], ["O", 0.5168, 0.8187, 0.2628], ["O", 0.007, 0.8726, 0.4049], ["O", 0.3886, 0.8802, 0.8153], ["O", 0.1227, 0.4135, 0.5377], ["O", 0.6238, 0.621, 0.3949], ["Si", 0.5399, 0.479, 0.7126], ["Ge", 0.38, 0.6486, 0.2763], ["O", 0.9778, 0.3244, 0.723], ["Ge", 0.2662, 0.2902, 0.8234], ["O", 0.6358, 0.2026, 0.2469], ["Ge", 0.8326, 0.6102, 0.767], ["Ge", 0.0888, 0.8861, 0.7518], ["O", 0.2666, 0.0304, 0.3518], ["O", 0.425, 0.3131, 0.7089], ["Ge", 0.9665, 0.5727, 0.63], ["Ge", 0.9404, 0.8518, 0.8478], ["O", 0.6724, 0.8169, 0.3351], ["Ge", 0.4159, 0.5955, 0.783], ["O", 0.4582, 0.7816, 0.8992], ["Ge", 0.3641, 0.0987, 0.407], ["O", 0.8417, 0.4108, 0.6599], ["O", 0.8465, 0.3572, 0.5429], ["O", 0.0572, 0.9134, 0.5171], ["O", 0.3463, 0.3133, 0.3041], ["O", 0.6825, 0.4878, 0.286], ["Ge", 0.522, 0.8617, 0.8422], ["O", 0.1894, 0.2658, 0.2154], ["O", 0.0744, 0.0131, 0.6103], ["O", 0.8705, 0.1009, 0.6222], ["Ge", 0.4225, 0.0491, 0.587], ["O", 0.8899, 0.7419, 0.2324], ["Ge", 0.1372, 0.2234, 0.4296], ["O", 0.5592, 0.7553, 0.8036], ["O", 0.2696, 0.6198, 0.7789], ["Si", 0.9282, 0.8943, 0.2516], ["O", 0.1581, 0.2913, 0.7762], ["O", 0.2239, 0.0234, 0.7193], ["O", 0.3871, 0.4011, 0.5678], ["Ge", 0.5149, 0.9157, 0.4347], ["O", 0.0156, 0.1049, 0.7066], ["O", 0.05, 0.588, 0.5742], ["Si", 0.9902, 0.4285, 0.4241], ["O", 0.6523, 0.5145, 0.757], ["O", 0.9868, 0.0678, 0.4541], ["O", 0.8003, 0.1131, 0.5194], ["O", 0.6959, 0.0295, 0.4198], ["O", 0.0835, 0.5265, 0.3787], ["O", 0.0168, 0.2964, 0.434], ["O", 0.6693, 0.0282, 0.847], ["O", 0.4217, 0.5859, 0.3316], ["O", 0.2576, 0.1471, 0.4417], ["Si", 0.9471, 0.449, 0.7088], ["O", 0.6328, 0.4198, 0.457], ["Ge", 0.6387, 0.3609, 0.2382], ["O", 0.2234, 0.6473, 0.2805], ["O", 0.9056, 0.6912, 0.6247], ["Ge", 0.9416, 0.8639, 0.466], ["Si", 0.2921, 0.7767, 0.7706], ["O", 0.2818, 0.3894, 0.4058], ["Ge", 0.3782, 0.1666, 0.7453], ["O", 0.9982, 0.6343, 0.302], ["Ge", 0.7958, 0.2162, 0.2677], ["O", 0.9261, 0.1956, 0.88], ["O", 0.5292, 0.5854, 0.4856], ["O", 0.1546, 0.3013, 0.6299], ["Ge", 0.2059, 0.3379, 0.5681], ["O", 0.6063, 0.8928, 0.5924], ["O", 0.0479, 0.0089, 0.2127], ["O", 0.8078, 0.4696, 0.2107], ["O", 0.3944, 0.5393, 0.231], ["O", 0.5405, 0.22, 0.3923], ["Ge", 0.7426, 0.6791, 0.6308], ["O", 0.8378, 0.9276, 0.8617], ["Si", 0.0121, 0.4691, 0.532], ["Ge", 0.0673, 0.5151, 0.314], ["O", 0.3816, 0.9576, 0.4311], ["Si", 0.0085, 0.2086, 0.7483], ["O", 0.0231, 0.8514, 0.9024], ["O", 0.7584, 0.8267, 0.6611], ["O", 0.1424, 0.3926, 0.3043], ["O", 0.1038, 0.1634, 0.3637], ["O", 0.6202, 0.5264, 0.6606], ["O", 0.8227, 0.3663, 0.412], ["O", 0.1386, 0.1818, 0.5339], ["O", 0.0282, 0.5205, 0.4752], ["Ge", 0.6707, 0.5925, 0.4536], ["O", 0.7907, 0.9121, 0.2476], ["Ge", 0.8603, 0.5882, 0.2626], ["O", 0.8512, 0.6757, 0.8271], ["Si", 0.674, 0.9031, 0.287], ["O", 0.6507, 0.0069, 0.6908], ["O", 0.8486, 0.6763, 0.4688], ["Si", 0.1433, 0.044, 0.5542], ["Si", 0.72, 0.2023, 0.5285], ["O", 0.5122, 0.1244, 0.7451], ["H", 0.8669, 0.1276, 0.2032], ["H", 0.1341, 0.1543, 0.2151], ["H", 0.0769, 0.9712, 0.1856], ["H", 0.1194, 0.2921, 0.2258], ["H", 0.0759, 0.8034, 0.8982], ["H", 0.1055, 0.2318, 0.8854], ["H", 0.5027, 0.7294, 0.9101], ["H", 0.8926, 0.2595, 0.8875]]}, "definitions": "The barrier for holes is the channel's valence edge less the insulator's, and that for electrons is the insulator's conduction edge less the channel's. By our own rule, the glass's valence edge passes over one filled level for every 20 anions, which in oxides usually puts it 0.2 to 0.7 eV under the highest, and with nitrogen can put it further. Its conduction edge passes over up to as many empty levels that are spread over fewer than ten atoms.", "run_times": ["r²SCAN and HSE06 on the channel in our DFT code, 2 runs (3 to 12 atoms): 22 to 28 s each on 16 vCPUs (AMD EPYC, Intel Xeon).", "melt, quench and vibrations of the glass with PET-MAD, 6 runs (111 atoms): 1,515 to 1,641 s each on 4 vCPUs (AMD EPYC).", "r²SCAN relaxation of the glass in our DFT code, 6 runs (111 atoms): 100 to 684 s each on 16 vCPUs (AMD EPYC).", "levels of the glass in our DFT code, once with HSE06 and twice with dielectric-dependent PBE0, 6 runs (111 atoms): 326 to 715 s each on 16 vCPUs (AMD EPYC, Intel Xeon).", "melt and quench of the film with PET-MAD, 16 runs (141 atoms): 900 to 4,262 s each on 4 vCPUs (AMD EPYC, Intel Xeon).", "relaxation of the sheet on the film with PET-MAD and D3, 16 runs (177 atoms): 357 to 1,102 s each on 4 vCPUs (AMD EPYC, Intel Xeon).", "r²SCAN+rVV10 relaxation of the stack in our DFT code, 16 runs (177 atoms): 71 to 198 s each on 16 vCPUs (AMD EPYC, Intel Xeon)."]}